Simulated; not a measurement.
{"molecule": "Mo(NtBu)2", "what": "The cross section and rate for the ionisation of bis(tert-butylimido)molybdenum by electrons, with its polarisability, in the gas", "formula": "C8H18MoN2", "ligands": {"NtBu": "tert-butylimido"}, "about": "Each species is calculated as one molecule in vacuum, in its lowest form found. Molecules are chosen to fill series, and some have never been made.", "series": ["The ions of MoX2 (X doubly bound), in the gas", "The ions of Mo(NtBu)2Hₙ, in the gas", "The ions of Mo(NtBu)2Meₙ, in the gas", "The ions of Mo(NtBu)2Fₙ, in the gas", "The ions of Mo(NtBu)2Clₙ, in the gas", "The ions of Mo(NtBu)2Brₙ, in the gas", "The ions of Mo(NtBu)2(NH2)ₙ, in the gas", "The ions of Mo(NtBu)2(NMe2)ₙ, in the gas", "The ions of Mo(NtBu)2(OH)ₙ, in the gas"], "method": {"structure": "The lowest form found of the neutral, a triplet, from starts that the learned potential OrbMol-v2 proposed. It was relaxed in ωB97X-D3(BJ), in PySCF.", "cross_section": "The binary-encounter-Bethe (BEB) model of Kim and Rudd (Phys. Rev. A 50, 3954), a formula with no fitted constant, on the binding and kinetic energies of Hartree–Fock orbitals from PySCF 2.15.1. Those are in def2-TZVP. The level with the largest share (82%) of the orbital that ωB97X-D3(BJ)'s ion lacks is moved to ωB97M-V's vertical ionisation energy, as is any that lies above that, and the others keep Hartree–Fock's energies, which are often too deep. The rates depend strongly on those levels, so they're rougher than the peak. It's the total over all the ions that a collision gives, but leaves out excitation followed by autoionisation. Orbitals of like energies are listed together. Atoms beyond Ne have that basis uncontracted, and SBKJC core potentials, after Huo and Kim (Chem. Phys. Lett. 319, 576). Ionisation from those cores is left out.", "on_G₀W₀'s_levels": "The same sum, on ωB97X-D3(BJ)'s orbitals in that basis, with their binding energies from PySCF's G₀W₀ (density-fitted, by analytic continuation), and with no level moved. Each estimates a band of the photoelectron spectrum, without spin–orbit coupling, though beyond about 20 eV a real band often breaks up into satellites. Levels that DFT puts deeper than 40 eV only keep DFT's energies, and are marked so. A level's make-up is Löwdin's, in the free atoms' orbitals. Each spin has levels of its own, which only roughly stand for the ion's multiplets.", "dipole_and_polarisability": "ωB97M-V without its VV10 term, in PySCF, with all electrons in x2c-TZVPPall and diffuse functions. The polarisability is the electronic part alone, from the dipole in small static fields."}, "checks_against_measurements": ["On 1 measured peak cross section of a transition metal's compound, BEB on Hartree–Fock's levels is off by 0.30 Å² (2.0%), but that is too few to judge. BEB on G₀W₀'s levels is off by 9.7%.", "The rates, and the cross sections away from the peak, aren't checked.", "On 23 measured first photoelectron bands of transition metals' compounds (mostly closed shells), G₀W₀ is off by a mean of 0.25 eV (2.6%) and at most 0.7 eV, which passes the limit of 5% that was set beforehand. Their deeper levels aren't checked.", "On 16 measured polarisabilities (of hydrides, halides, three metallocenes and OsO4), ωB97M-V is off by a mean of 0.31 Å³ (3.6%), which passes the limit of 6% that was set beforehand, as do its trends. It had no case like this one, so this counts as unchecked."], "doubts": ["Some of these results are doubtful; see the notes after them."], "vertical_ionisation_energy_eV": {"ωB97M-V": 6.41, "PBE0-D3(BJ)": 6.28, "r²SCAN-D4": 6.22, "B2GP-PLYP-D3(BJ)": 6.09}, "Hartree–Fock_orbitals_[binding_eV,kinetic_eV,electrons]": [[6.8, 35.0, 1, "moved to the ionisation energy"], [8.5, 39.9, 1], [8.9, 32.8, 1], [10.6, 46.3, 1], [10.9, 43.0, 2], [11.2, 44.2, 2], [11.4, 44.4, 1], [11.5, 48.9, 1], [12.6, 34.8, 1], [13.0, 34.4, 4], [13.3, 34.0, 3], [13.6, 40.0, 2], [13.8, 28.7, 4], [13.9, 36.6, 2], [14.7, 27.1, 6], [14.9, 27.6, 2], [16.3, 27.3, 5], [16.5, 28.1, 3], [16.7, 33.2, 2], [17.1, 31.3, 2], [19.6, 42.9, 2], [20.0, 41.5, 2], [25.3, 34.8, 8], [25.7, 47.3, 2], [27.2, 47.1, 2], [30.9, 40.1, 2], [31.9, 46.6, 2], [47.3, 51.6, 1], [48.3, 50.1, 1], [49.6, 48.6, 1], [53.2, 49.3, 3], [80.1, 33.0, 1], [83.9, 32.5, 1], [305.4, 435.9, 16], [423.0, 602.0, 4]], "BEB_cross_section_Å²": {"8 eV": 0.288, "10 eV": 0.858, "12 eV": 1.75, "15 eV": 4.24, "20 eV": 10.6, "30 eV": 20.0, "50 eV": 27.9, "70 eV": 29.7, "100 eV": 29.0, "200 eV": 23.1, "500 eV": 13.6, "1000 eV": 8.26}, "its_peak": {"eV": 75, "Å²": 29.7}, "BEB_rate_coefficient_for_Maxwellian_electrons_m³_per_s": {"kT = 2 eV": {"value": 1.2e-15, "with_the_methods'_highest_and_lowest_ionisation_energies": [1.2e-15, 1.4e-15]}, "kT = 3 eV": {"value": 7.2e-15, "with_the_methods'_highest_and_lowest_ionisation_energies": [7.2e-15, 7.7e-15]}, "kT = 5 eV": {"value": 4.1e-14, "with_the_methods'_highest_and_lowest_ionisation_energies": [4.1e-14, 4.2e-14]}, "kT = 10 eV": {"value": 2e-13, "with_the_methods'_highest_and_lowest_ionisation_energies": [2e-13, 2.1e-13]}}, "on_G₀W₀'s_levels": {"G₀W₀_levels_[binding_eV,kinetic_eV,electrons,make-up]": [[6.5, 44.4, 1, "47% N 2p, 38% Mo 4d"], [7.5, 34.0, 1, "53% Mo 4d, 37% Mo 5s"], [8.8, 44.6, 3, "63% N 2p"], [9.4, 45.0, 2, "48% N 2p, 29% Mo 4d"], [9.5, 46.8, 1, "54% Mo 4d, 28% N 2p"], [9.6, 43.7, 1, "41% N 2p, 34% Mo 4d"], [10.0, 43.2, 1, "35% Mo 4d, 34% N 2p"], [11.7, 36.2, 2, "64% C 2p, 26% H 1s"], [12.0, 34.1, 6, "61% C 2p, 27% H 1s"], [12.3, 41.3, 2, "41% C 2p, 23% H 1s"], [12.6, 37.8, 2, "44% C 2p, 25% H 1s"], [12.9, 29.4, 4, "57% C 2p, 41% H 1s"], [13.7, 27.6, 8, "58% C 2p, 34% H 1s"], [14.9, 28.3, 6, "65% C 2p, 24% H 1s"], [15.1, 27.6, 2, "63% C 2p, 25% H 1s"], [15.3, 32.8, 4, "50% C 2p"], [17.4, 42.9, 4, "29% C 2p, 22% H 1s"], [22.1, 35.6, 8, "47% C 2s, 32% H 1s"], [22.4, 48.4, 4, "33% N 2s, 24% C 2s"], [26.3, 42.8, 4, "47% C 2s, 22% N 2s"], [44.4, 50.4, 2, "98% Mo 4p", "DFT's"], [45.9, 49.5, 4, "96% Mo 4p", "DFT's"], [72.4, 33.0, 2, "96% Mo 4s", "DFT's"], [279.5, 435.5, 16, "99% C 1s", "DFT's"], [391.6, 601.3, 4, "100% N 1s", "DFT's"]], "BEB_cross_section_Å²": {"8 eV": 0.293, "10 eV": 1.22, "12 eV": 2.76, "15 eV": 6.69, "20 eV": 14.6, "30 eV": 25.4, "50 eV": 33.6, "70 eV": 35.1, "100 eV": 33.9, "200 eV": 26.6, "500 eV": 15.5, "1000 eV": 9.36}, "its_peak": {"eV": 70, "Å²": 35.1}, "BEB_rate_coefficient_for_Maxwellian_electrons_m³_per_s": {"kT = 2 eV": 1.7e-15, "kT = 3 eV": 1e-14, "kT = 5 eV": 5.7e-14, "kT = 10 eV": 2.6e-13}, "agreement": "Its first level, at 6.47 eV, is 1% above ωB97M-V's vertical ionisation energy. Its peak is 18% above that on Hartree–Fock's levels, and its rate at kT = 3 eV is 45% above theirs."}, "in_ωB97M-V": {"dipole_moment_D": 0.62, "mean_polarisability_Å³": 26.3}, "atoms_in_ωB97X-D3(BJ)_Å": "Mo 0.000 0.000 0.000; C 0.937 1.673 -3.319; C 1.868 1.002 -2.299; C 2.789 -0.006 -3.001; C 2.702 2.058 -1.560; N 1.065 0.277 -1.339; H 0.332 0.915 -3.839; H 1.518 2.234 -4.069; H 0.252 2.369 -2.812; H 3.416 0.499 -3.753; H 2.193 -0.782 -3.506; H 3.448 -0.498 -2.269; H 3.336 1.580 -0.798; H 2.044 2.780 -1.056; H 3.349 2.607 -2.263; C 0.568 3.277 1.904; C -0.715 2.794 1.213; C -1.909 2.901 2.172; C -0.980 3.612 -0.058; N -0.556 1.401 0.856; H 0.763 2.682 2.809; H 1.430 3.167 1.229; H 0.481 4.337 2.192; H -2.064 3.946 2.484; H -1.735 2.290 3.071; H -2.827 2.541 1.683; H -0.126 3.535 -0.747; H -1.136 4.675 0.187; H -1.875 3.235 -0.577", "notes_on_the_results": {"doubts": ["The methods disagree on the spin of Mo(NtBu)2: the singlet is lower in B2GP-PLYP-D3(BJ), by up to 0.08 eV. The relaxed Mo(NtBu)2 is taken as the triplet in every method."]}, "run_times": ["ωB97X-D3(BJ) relaxations of a neutral species, with its vibrations, and its single points in four functionals and with spin–orbit coupling, and its ions at that structure, its Hartree–Fock orbitals and its dipole in small fields, in PySCF (29 atoms): 3,590 s on 16 vCPUs (AMD EPYC).", "ωB97X-D3(BJ) single points of a neutral and its cation, with the neutral's Hartree–Fock orbitals and G0W0 levels, in PySCF (29 atoms): 465 s on 16 vCPUs (AMD EPYC)."]}